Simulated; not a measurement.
{"formula": "KNa2PbF8", "space_group": "P2/m", "property": "band gap", "method": {"name": "HSE06, without phonons or spin–orbit coupling, but for the values that name the coupling", "program": "dft", "known_error": "We have no test on such magnets, and in our tests on 44 magnetic insulators of 3d metals HSE06 missed the measured gap by 0.7 eV on average."}, "notes": ["Whether the gap is direct is judged in the zone of the magnetic cell, which is twice as large as the crystal's primitive cell and folds its bands.", "That is with the moments along c, and is only an estimate, since a magnet's band edges may be other states in the two methods.", "The remaining notes are on the crystal's structure and ground state.", "r²SCAN can choose the wrong magnetic order, or give one to a crystal that really has none."], "values": {"band_gap_eV": 4.43, "gap_type": "indirect, but nearly direct", "least_direct_gap_eV": 4.45, "band_gap_with_spin_orbit_eV": 4.43, "sizes_of_the_largest_moments_within_atomic_spheres_μB": {"F": 0.48}}, "structure": {"cell": {"a": 5.077, "b": 7.682, "c": 4.971, "beta": 90.89}, "sites": [["K", "1a", 0, 0, 0], ["Na", "2l", 0.5, 0.2737, 0.5], ["Pb", "1b", 0, 0.5, 0], ["F", "2m", 0.3126, 0, 0.4472], ["F", "2n", 0.2521, 0.5, 0.3335], ["F", "4o", 0.2236, 0.2981, 0.8458]], "relaxed_in": "r²SCAN", "starting_structure": "a calculated one from the Alexandria database"}, "ground_state": {"method": "r²SCAN", "program": "dft", "energy_above_hull_meV_per_atom": 22, "band_gap_eV": 2.47, "band_gap_with_spin_orbit_eV": 2.47, "magnetic_order": "antiferromagnetic"}, "notes_on_the_results": {"notes": ["Spin–orbit coupling doesn't change the gap in r²SCAN on this structure, and so is taken not to change HSE06's."]}, "run_times": {"this_property": ["HSE06 single point with band energies (24 atoms, 24 k-points, bands at 5 k-points, spin-polarised): 87 s on 16 vCPUs (Intel Xeon)."]}}